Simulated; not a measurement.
{"formula": "La2W2C3", "space_group": "C2/m", "property": "relaxed structure and formation energy", "method": {"name": "r²SCAN", "program": "dft", "known_error": "On alloys and other crystals with few anions or none in our tests, it missed measured formation enthalpies by 0.05 eV per atom and volumes by 1.5% on average. Its competing phases and elements may have used any of our builds. Put on one zero, their energies agreed within 0.13 meV per atom in nine of ten, but about one magnetic run in fifty ended in another state."}, "notes": ["A learned potential took the relaxation's first steps, and DFT finished it. No distortion of lower symmetry was looked for, except any that an order of spins or orbitals brings, so the crystal may be unstable against one.", "The values with spin–orbit coupling rest on a further run, with no atom moved. All the others leave it out.", "The hull is built from a list of measured and predicted phases of these elements, in the same method. Most of those were relaxed by a learned potential and then loosely by DFT, which in a few left the potential's cell as it was.", "In our tests the cohesive energies of 22 transition metals missed by 0.4 eV per atom on average, and a compound carries its elements' errors in proportion.", "The states at the Fermi level are averaged over about 0.1 eV.", "A label such as C1 counts that element's sites, in the structure's order.", "The formation energy is relative to double hcp La, bcc W and graphite."], "structure": {"cell": {"a": 12.561, "b": 3.439, "c": 6.021, "beta": 117.32}, "sites": [["La", "4i", 0.3959, 0, 0.1977], ["W", "4i", 0.16, 0, 0.3194], ["C", "2a", 0, 0, 0], ["C", "4i", 0.2549, 0, 0.7213]], "relaxed_in": "r²SCAN", "before_relaxation": {"source": "a calculated one, made by putting other elements into a structure from the Materials Project or the Crystallography Open Database and relaxing it with the learned potential PET-OMat", "space_group": "C2/m", "cell": {"a": 12.56, "b": 3.453, "c": 5.995, "beta": 116.84}, "sites": [["La", "4i", 0.3957, 0, 0.1962], ["W", "4i", 0.1608, 0, 0.3187], ["C", "2a", 0, 0, 0], ["C", "4i", 0.2526, 0, 0.722]]}}, "values": {"formation_energy_eV_per_atom": -0.238, "energy_above_hull_meV_per_atom": 24, "cohesive_energy_eV_per_atom": 6.9, "band_gap_eV": 0.0, "states_at_fermi_level_per_eV_per_atom": 0.33, "unenhanced_sommerfeld_coefficient_mJ_per_K2_per_mol_of_atoms": 0.77, "density_g_per_cm3": 9.8, "volume_Å3_per_atom": 16.5, "magnetic_order": "none", "formation_energy_with_spin_orbit_eV_per_atom": -0.23, "band_gap_with_spin_orbit_eV": 0.0, "states_at_fermi_level_with_spin_orbit_per_eV_per_atom": 0.32, "dimensions_of_bonding": 3, "is_polar": false, "nearest_neighbours_Å": {"W–C": 2.05, "La–C": 2.59}, "neighbours": {"La": "5 C (1 at 2.59, 2 at 2.74 and 2 at 2.76 Å), 7 W at 3.34 to 3.71 Å and 5 La (1 at 3.37, 2 at 3.44 and 2 at 3.75 Å)", "W": "4 C (1 at 2.05, 2 at 2.10 and 1 at 2.15 Å), 4 W (2 at 2.88 and 2 at 3.44 Å) and 7 La at 3.34 to 3.71 Å", "C1": "2 W at 2.05 Å (180° apart) and 4 La at 2.74 Å", "C2": "3 W (2 at 2.10 and 1 at 2.15 Å) and 3 La (1 at 2.59 and 2 at 2.76 Å)"}, "lowest_mixture_of_other_formulas": [{"formula": "La2WC2", "space_group": "P4_2/mnm", "share_of_atoms": 0.714, "formation_energy_eV_per_atom": -0.273, "structure_is_by_analogy": true}, {"formula": "WC", "space_group": "P-6m2", "share_of_atoms": 0.286, "formation_energy_eV_per_atom": -0.177, "structure_is_from": "the Materials Project"}], "energy_above_that_mixture_meV_per_atom": 7}, "notes_on_the_results": {"notes": ["Through its 5 C, La shares edges with 5 La and 3 W, and corners with 2 La (La–C–La 180°) and 7 W. Through its 4 C, W shares edges with 3 La and 2 W, and corners with 7 La and 3 W (W–C–W 110 to 180°).", "The crystal lies 24 meV per atom above another structure of this formula, one built by analogy with a form of Pr₂Mo₂C₃, in space group P2_1/c. That structure has a formation energy of −0.262 eV per atom and 16.4 Å³ per atom, and is listed with 28 atoms in its primitive cell. On its own mesh of k-points, that structure's gap is zero in r²SCAN.", "The relaxed crystal is itself among the listed phases, one from OQMD.", "No lower state came from starting with parallel or opposed spins."]}, "run_times": {"relaxation_and_ground_state": ["r²SCAN single point, 8 runs (7 atoms): from 9 s (288 k-points, light settings) to 20 s (288 k-points, spin-polarised, light settings) on 4 vCPUs, summing to 1.8 min.", "r²SCAN single point, 5 runs: from 9 s (7 atoms, 784 k-points) to 12 s (14 atoms, 180 k-points, spin-polarised, light settings) on 16 vCPUs, summing to 53 s.", "r²SCAN relaxation (7 atoms, 384 k-points, 7 steps): 11 s on 16 vCPUs (AMD EPYC).", "r²SCAN single point with band energies (7 atoms, 384 k-points, bands at 541 k-points): 11 s on 16 vCPUs (Intel Xeon).", "r²SCAN single point with density of states (7 atoms, 225 k-points, 1,800-point k-mesh for the density of states): 8 s on 16 vCPUs (AMD EPYC).", "r²SCAN+SOC single point with density of states (7 atoms, 225 k-points, 1,800-point k-mesh for the density of states): 19 s on 16 vCPUs (AMD EPYC).", "Together these used 34 vCPU-minutes."]}}